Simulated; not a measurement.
{"formula": "In2TiO5", "space_group": "Pnma", "property": "point defect", "of": {"defect": "Cl on O's site", "site": ["O", "4c", 0.3714, 0.25, 0.1487]}, "method": {"name": "r²SCAN supercell at one k-point, searched from several starting structures in PBEsol, relaxed in VASP, given its energies by single points in our DFT code, corrected for its size, and set against HSE06's band edges", "program": "VASP 6.6.1 for the supercells' structures, with our DFT code for their energies, our DFT code for the band edges and the permittivity, and pydefect 0.10.1 for the correction", "known_error": "Twenty donors' levels were 0.15 eV from measured ones on average, but the seven deeper than 0.1 eV were 0.4 off and the worst 1.4; formation energies were 0.5 eV off for Schottky and Frenkel pairs, nearly all in halides, and a like calculation of neutral oxygen vacancies was 0.8 eV off. All those tests but the oxygen vacancies' had VASP's energies for the supercells, and not our DFT code's. The cells weren't relaxed again in our DFT code, which would usually change the energies only slightly."}, "notes": ["Charges from +1 to −1 were calculated, in a supercell of 128 atoms whose images lie 10.1 Å apart. There, at one mean-value k-point, away from Γ, VASP relaxed ten defect structures with PBEsol, and then, with r²SCAN, the best at each charge that the defect held. A relaxation stops, often at its first step in the second functional, once it is predicted to gain under 4 meV more in the first or 8 meV in the second, and that gain is counted. One that runs out of steps may have up to 50 meV left. The size correction (after Kumagai and Oba) uses a static permittivity of 18 to 28 by axis. Of three sites it is on the one that is lowest at a charge of +1, by 0.35 and 2.03 eV in PBEsol. Its other charges were started only there, and on another site its levels may differ. Of the five sites that O has, only three were calculated.", "Only the nearest neighbours are listed, so longer bonds may be left out. In such a compound of Ti, HSE06's gap may be too wide as well as too narrow, and the levels' depths err with it. The edges' error also passes into the formation energies of charged states, and of those with a shallow or localised carrier.", "The remaining notes are on the crystal's structure and ground state.", "The gap in r²SCAN is typically 20 to 30% too narrow, by our tests."], "caution": "Some of these results are doubtful; see the notes after them.", "structure": {"cell": {"a": 7.277, "b": 3.5, "c": 14.955}, "sites": [["In", "4c", 0.0999, 0.25, 0.0835], ["In", "4c", 0.1725, 0.25, 0.7395], ["Ti", "4c", 0.1088, 0.25, 0.4222], ["O", "4c", 0.2411, 0.25, 0.3195], ["O", "4c", 0.3464, 0.25, 0.4957], ["O", "4c", 0.3714, 0.25, 0.1487], ["O", "4c", 0.4264, 0.25, 0.9545], ["O", "4c", 0.4391, 0.25, 0.6756]], "relaxed_in": "r²SCAN", "starting_structure": "a calculated one from the Materials Project"}, "values": {"host_band_gap_eV": 3.69, "stable_charges": [1, 0], "further_charges_may_be_stable": true, "transition_levels": [{"charges": "+1/0", "above_valence_band_eV": 3.68, "below_conduction_band_eV": 0.01, "kind": "shallow donor"}], "formation_energy_with_fermi_level_at_valence_band_top_eV": {"+1": -1.67, "0": 2.02}, "formation_energy_with_fermi_level_in_mid_gap_eV": 0.18, "growth_for_these_energies": {"favours_the_defect": "most", "chemical_potentials_from_elements_at_0_K_eV": {"Cl": -1.86, "O": -3.0}, "in_equilibrium_with": ["solid TiO₂ from the Materials Project", "solid In₇Cl₉ from the Materials Project", "solid InOCl from the Materials Project"]}}, "ground_state": {"method": "r²SCAN", "program": "our DFT code", "energy_above_hull_meV_per_atom": 0, "magnetic_order": "none"}, "notes_on_the_results": {"notes": ["Aligned by the mean electrostatic potential, HSE06's valence-band top lies 0.70 eV below r²SCAN's, and its conduction-band bottom 0.25 eV above r²SCAN's, whose gap is 2.74 eV with the supercell's settings. Unless it is said below, a deep level stays put while those edges move, so its depth changes by that edge's shift.", "The formation energies and levels are from single points in our DFT code with r²SCAN, at the same k-point, on the structures that VASP relaxed: the perfect cell's and the defect's at a charge of +1. The elements' energies are our DFT code's too, as the chemical potentials are. The structures, the spins, the orbitals that decide which states count and the band masses are VASP's. So are r²SCAN's own gap and band edges above.", "The level (+1/0) is shallow: no deeper state of its electron was found by a search that began in PBEsol, and a hydrogen-like model with a calculated band mass of 0.32 free-electron masses binds it by under 0.01 eV.", "At a charge of +1, it has 1 Ti at 2.41 Å, 3 In at 2.53 Å and 4 O at 2.78 to 2.81 Å, where O had 1 Ti at 2.03 Å, 3 In at 2.20 to 2.24 Å and 4 O at 2.72 to 2.76 Å.", "At a charge of −1 the extra electrons spread widely from each of the search's usual starting structures that settled in PBEsol, whose conduction band lies too low. So four distorted starting structures were relaxed again at a k-point where that band lies 0.78 eV higher. None gave a settled structure with those electrons localised in the gap. A DX centre isn't ruled out.", "Cl₂ and O₂ are taken as no richer than at 1000 K and 1 bar, and all else is at 0 K. With the Fermi level less than 1.67 eV above the valence-band top its energy is below zero, so it would form until it had pushed the Fermi level back."]}, "run_times": {"this_property": ["Our DFT code, r²SCAN single point, 3 runs: from 18 s (32 atoms, 30 k-points) to 2.7 min (128 atoms, 1 k-point) on 4 vCPUs, summing to 4.1 min.", "Our DFT code, HSE06 single point with band energies (32 atoms, 30 k-points, bands at 3 k-points): 3.9 min on 16 vCPUs (AMD EPYC).", "Our DFT code, r²SCAN single point with band energies (32 atoms, 64 k-points, bands at 4 k-points): 13 s on 16 vCPUs (AMD EPYC).", "Our DFT code, r²SCAN DFPT Γ-point phonons, permittivity and Born charges with their ground state (32 atoms, 42 k-points, further k-points of its own for the field's response): 1.8 min on 16 vCPUs (AMD EPYC).", "pydefect, finite-size charge corrections, 12 runs: 2 to 3 s each on 4 vCPUs (Intel Xeon), summing to 26 s.", "Its runs, timed or not, include those on the perfect crystal, and any on an element, but not those behind its hull of competing phases."]}}